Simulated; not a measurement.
{"formula": "MoCr2MnAl2", "space_group": "P4mm", "property": "Bader charges", "method": {"name": "r²SCAN, with Bader's analysis of the density", "program": "our DFT code", "known_error": "In our tests on over 100 crystals, our DFT code's and VASP's mean charges of an element differed by 0.01 e in the median, and by about 0.3 e at most, in perchlorates, where our DFT code's match a calculation with all the electrons."}, "notes": ["Sites are numbered by element in the order of the structure's list, and are given only where an element's atoms differ by 0.05 e or more.", "A Bader charge is not an oxidation state: in a salt it's usually smaller, and in an alloy it also counts how the atoms share the space.", "Our own script averages the atoms' charges, and gives any maximum of the density on a bond between two like atoms of a non-metal or metalloid to those atoms.", "Electrons between the atoms, as in an electride, count as an atom's unless the density has a maximum there.", "The remaining notes are on the crystal's structure and ground state.", "r²SCAN puts the magnetic metals Cr, Fe and Co too low in energy beside many of their compounds, so one that has been made can seem unstable, most of all where that element is among its competing phases.", "r²SCAN can give a metal moments that are too large, or that the real one lacks, and can choose the wrong order.", "r²SCAN's large moments on Cr made several metals' volumes over 5% too large in our tests."], "values": {"mean_charges_e": {"Mo": -0.8, "Cr": -0.14, "Mn": -0.29, "Al": 0.69}, "charges_of_unlike_sites_e": {"Cr1": -0.08, "Cr2": -0.21, "Al1": 0.6, "Al2": 0.78}, "mean_basin_volumes_Å3": {"Mo": 19.2, "Cr": 14.3, "Mn": 13.7, "Al": 11.1}}, "structure": {"cell": {"a": 3.082, "c": 8.826}, "sites": [["Mo", "1a", 0, 0, 0], ["Cr", "1a", 0, 0, 0.3576], ["Cr", "1b", 0.5, 0.5, 0.5041], ["Mn", "1b", 0.5, 0.5, 0.8421], ["Al", "1a", 0, 0, 0.6786], ["Al", "1b", 0.5, 0.5, 0.1768]], "relaxed_in": "r²SCAN", "starting_structure": "a calculated one, made by putting other elements into a structure from the Materials Project or the Crystallography Open Database and relaxing it with the learned potential PET-OMat"}, "ground_state": {"method": "r²SCAN", "program": "our DFT code", "energy_above_hull_meV_per_atom": 104, "magnetic_order": "ferrimagnetic"}, "run_times": {"this_property": ["Our DFT code, r²SCAN single point with Bader charges (6 atoms, 1,014 k-points, spin-polarised): 77 s on 4 vCPUs (AMD EPYC)."]}}